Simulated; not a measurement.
{"step": "SiHCl3* → SiCl3* + H*", "covered_by": "CO*, 6 in the cell, or 6.2 a nm²", "face": "CsCl-type RuSi(110)", "about": "Part of a network of reactions for the thermal atomic layer deposition of RuSi on itself. The slab was cut from the crystal at rev-vdW-DF2's lattice (a = 2.931 Å), and is 6.3 Å thick, with its lowest 50% of atoms held and Ru and Si outermost. In rev-vdW-DF2 it had the lowest surface energy of 8 endings of 5 low-index faces that aren't polar, each in its smallest cell, at chemical potentials midway between those of the film's equilibria with its two neighbouring solids. In rev-vdW-DF2's tests of this slab with Cl, CO and an adatom, a finer k-mesh than the energies' moved an energy of adsorption by up to 0.03 eV (1.5%), a wider cell (where the site was the same) by 0.02 eV (1.1%), and more held layers by 0.04 eV (2.2%), where the percentages are of those energies' mean size. The film is taken to be this form of the crystal, though it may grow in another, or be amorphous.", "method": "Plane-wave PAW DFT in our DFT code. rev-vdW-DF2 made the structures and vibrations, from starts that learned potentials proposed, and r²SCAN+rVV10, optB88-vdW and RPBE are single points on those structures. optB88-vdW is close kin to rev-vdW-DF2, so their agreement shows little. RPBE has no dispersion, so it binds large fragments too weakly, to the slab and to each other. A star marks what is adsorbed. Energies are electronic, with no zero-point energy unless they say so. PET-MAD ran with D3 dispersion. The slab is Ru32Si32, with its lowest 32 atoms held, in a cell of 0.97 nm² by 25 Å, with a dipole correction. Its k-mesh is 2×2 shifted for structures and 3×3 for energies, which are extrapolated from a Gaussian smearing of 0.2 eV. Each energy had a search for lower electronic states. rev-vdW-DF2's also tested for a magnet, and the other methods have spin only where it found one. In a bond or a structure the slab's atoms are marked (s) and the layer's (l), and z is from the slab's highest atom under the layer alone. Atoms count as bonded within 1.22 times the sum of their covalent radii plus 0.1 Å, and hollows of different stacking aren't told apart. Wavenumbers are with the slab held still, so by the reduced mass the stretch of a bond to one of its atoms is too low, by up to about half where that atom is much the lighter. The layer is held still too, so the stretch of a heavy atom's bond to one of its light atoms can be several times too low. The layer's copies are spectators, and whatever the equation names is added to them. Every structure has that same count, which stay whole on the slab but are arranged anew, and its energy is taken against the layer alone, as its own search arranged it, which needn't be the lowest way. What is added can squeeze the spectators into the rest of a small cell, which can cost more than on a wide face at this coverage. Only a metal atom that is added, bare or in a complex, may bond to spectators, and not if one of its ligands is their like. Any other bond to one counts as another species, and so as another step. Whether such a layer would form, or last at a process's temperature, isn't tested here. Each reactant and product is at its lowest found, in a cell of its own with the whole layer. But SiHCl3* was sought by landing the free molecule, so a lower form may lie behind a barrier. A path may pass through such a form, and the values still count from the given one.", "the_layer_alone_in_rev-vdW-DF2": {"copies_by_their_bonds": {"C to 1 Ru": 6}}, "search": "The learned potential PET-MAD began 18 scans and 40 guesses with the bonds half made, tried tops in 112 further arrangements of the spectators, and refined the lowest. DFT tried 2 of its lowest paths, and a lower one may exist. Moves between sites, of the spectators too, are taken to be faster than the step.", "known_errors": ["Against 15 barriers of small molecules on Ru, Rh, Ir and NiAl, derived from measurements (three are those of functionals that match molecular beams, one of them RPBE), the mean absolute error was 0.41 eV (46% of the mean size) in rev-vdW-DF2, 0.50 (55%) in r²SCAN+rVV10, 0.35 (39%) in optB88-vdW and 0.16 (18%) in RPBE. On average rev-vdW-DF2 put the 7 from the gas 0.56 eV (77%) too low, the 5 splittings on the surface 0.29 eV (31%) too low and the 3 recombinations 0.28 eV (22%) too high. In rev-vdW-DF2, 29 differences between them of over 0.2 eV (0.87 on average) were 58% off, and 86% had the right sign. So rev-vdW-DF2 missed our pass mark (0.2 eV and 25%, with differences under 50% off and 85% right in sign). RPBE met it. Trends between faces are barely tested. No measured case had a halogen, a precursor or a large ligand, or was on Mo or a silicide.", "That check is of clean faces. Among spectators only two values were checked, water's binding among O on Ru and CO's barrier to burning among O on Rh (with 0.44 of a layer, against the measured 0.5), and the mean absolute error was 0.18 eV (20% of the mean size) in rev-vdW-DF2, 0.33 (37%) in r²SCAN+rVV10, 0.18 (21%) in optB88-vdW and 0.27 (30%) in RPBE. These are too few for a pass.", "A lower arrangement may exist. A fragment that is no step's reactant has seldom had such a start.", "Of 161 random states and tops on covered faces, a search twice as long from another seed found one lower by over 0.1 eV for 29 (18%), by 1.12 eV at most, and only a higher one for 25. It found one for 1 of the 2 that had none.", "In 14 random cases with no spin in the narrower cells, VASP's r²SCAN+rVV10 gave the saddles' heights over their two ends within 0.008 eV of this program's on average (1.0% of their mean size), and 0.04 eV at worst."], "outcome": "The top is a saddle that was converged on DFT's forces, with a negative curvature along its mode. DFT relaxations from its two sides gave the structures before and after it. Those could stop at 0.05 eV/Å, so either may be a shelf and no true minimum. It's the highest point of a path of several stages, not all of which DFT followed. The reactants are still whole on both sides of this saddle, so it only changes how they're bound. ", "top_above_the_reactants_eV": {"covered": {"rev-vdW-DF2": 0.29, "r²SCAN+rVV10": 0.29, "optB88-vdW": 0.38, "RPBE": 0.81, "range": "0.52 eV, 118% of their mean size (0.09 eV without RPBE)"}}, "top_above_the_free_molecule_eV": {"covered": {"rev-vdW-DF2": -0.19, "r²SCAN+rVV10": -0.37, "optB88-vdW": -0.26, "RPBE": 1.3, "range": "1.67 eV, 315% of their mean size (0.18 eV without RPBE)", "signs": "differ, but only by RPBE's"}}, "rates": {"about": "By transition-state theory, at kT/h over the highest in free energy of the top and the two sides, with no tunnelling, diffusion or count of equivalent paths. Where two fragments meet, a constant is per site, and is to be multiplied by both coverages. The adsorbate's atoms vibrate harmonically on a rigid slab, with imaginary modes and those under 50 cm⁻¹ raised to that, which understates the entropy of what is loosely bound. They leave out the layer's own vibrations and the entropy of its arrangements. The products apart have no energy here, so no rise to them is counted.", "°C": [200, 300, 400], "forward": {"rev-vdW-DF2_zero_point_change_to_the_top_eV": -0.03, "rev-vdW-DF2_prefactor_over_the_top_at_300_°C_per_s": "4.6e+11", "log10_rate_constant_per_s": {"rev-vdW-DF2": [8.9, 9.4, 9.7], "r²SCAN+rVV10": [9.0, 9.4, 9.8], "optB88-vdW": [8.0, 8.6, 9.1], "RPBE": [3.4, 4.9, 5.9], "range": [5.6, 4.5, 3.9], "range_without_RPBE": [1.0, 0.8, 0.7]}}, "from_the_gas": {"about": "Of an ideal gas that is trapped at every collision, and then either leaves or takes this step, on 15 sites a nm². It assumes a free way to where the path begins, which may be a ready hole in the layer, so the real chance may be orders of magnitude lower.", "collisions_per_site_and_s_at_10_Pa": [6900.0, 6300.0, 5800.0], "log10_chance_per_collision_if_the_way_in_is_free": {"rev-vdW-DF2": [-2.6, -2.7, -2.9], "r²SCAN+rVV10": [-0.7, -1.2, -1.5], "optB88-vdW": [-1.8, -2.1, -2.3], "RPBE": [-18.4, -15.8, -14.0], "range": [17.7, 14.6, 12.5], "range_without_RPBE": [1.9, 1.5, 1.4]}}}, "in_rev-vdW-DF2": {"apart": {"SiHCl3*": "it lies clear of the slab", "H*": "H to 1 Ru"}, "along_the_path": {"before": {"eV_against_the_top_on_the_structures_mesh": -0.36, "parting_Si2–H3_Å": 1.48, "bonded": "it lies clear of the slab"}, "top": {"eV_against_the_top_on_the_structures_mesh": 0.0, "parting_Si2–H3_Å": 1.58, "bonded": "Si to 1 Ru; H to 1 Ru"}, "after": {"eV_against_the_top_on_the_structures_mesh": -0.33, "parting_Si2–H3_Å": 2.04, "bonded": "Si to 1 Ru; H to 1 Ru"}}, "at_the_top": {"bonds_to_the_slab_Å": {"Si2–Ru(s)": [2.94], "H3–Ru(s)": [1.75]}, "own_bonds_Å": {"Cl1–Si2": 2.04, "Si2–H3": 1.58, "Si2–Cl4": 2.05, "Si2–Cl5": 2.04}, "bader_charge_e": -0.0, "bader_charges_e": {"Cl1": -0.71, "Si2": 2.67, "H3": -0.55, "Cl4": -0.69, "Cl5": -0.72}, "work_function_eV": {"the_layer_alone": 5.67, "with_it": 5.41}, "wavenumbers_cm-1": "97i 32 45 66 100 102 168 178 204 394 422 556 576 1118 1712", "to_the_nearest_spectators_Å": ["Cl5–O(l) 3.20", "Cl1–C(l) 3.33", "Cl4–O(l) 3.47"], "structure_Å": "Cl1 0.00 0.00 3.48; Si2 0.65 -1.82 2.82; H3 1.54 -1.87 1.51; Cl4 2.23 -2.43 3.98; Cl5 -0.84 -3.19 3.08; Ru(s) 0.92 -1.52 -0.09; O(l) -2.15 -6.10 3.03; C(l) -2.70 1.05 1.85; O(l) 4.93 -4.34 2.94"}}, "notes": ["The clean face's top is no saddle.", "In RPBE the reactant lies above the free molecule at this structure, so barriers and rates from that state mean little there."], "run_times": ["a search for a fragment's layers with the learned potential PET-MAD (92 atoms): 1,372 s on 16 vCPUs (AMD EPYC).", "anneals by molecular dynamics, and relaxations with a learned potential, and not DFT (76 atoms): 104 s on one shared H100.", "relaxations with a learned potential, and not DFT (76 atoms): 1 s on one shared H100.", "rev-vdW-DF2 relaxation of a slab in our DFT code, 5 runs (76 atoms): 76 to 206 s each on 16 vCPUs (AMD EPYC, Intel Xeon).", "rev-vdW-DF2 single point on a slab in our DFT code, with a search for lower electronic states, 4 runs (76 to 81 atoms): 21 to 361 s each on 16 vCPUs (AMD EPYC, Intel Xeon).", "a search for a fragment's poses with the learned potential PET-MAD (69 atoms): 406 s on 16 vCPUs (AMD EPYC).", "a search for a step's saddles with the learned potential PET-MAD, 2 runs (69 to 81 atoms): 1,324 to 2,682 s each on 16 vCPUs (AMD EPYC, Intel Xeon).", "a search for a fragment's poses among spectators with the learned potential PET-MAD (81 atoms): 371 s on 16 vCPUs (AMD EPYC).", "rev-vdW-DF2 search for a saddle and its ends in our DFT code, with the learned potential PET-MAD choosing the steps (81 atoms): 899 s on 16 vCPUs (Intel Xeon).", "r²SCAN+rVV10 single point on a slab in our DFT code, with a search for lower electronic states, 2 runs (76 to 81 atoms): 108 to 188 s each on 16 vCPUs (AMD EPYC, Intel Xeon).", "optB88-vdW single point on a slab in our DFT code, with a search for lower electronic states, 2 runs (76 to 81 atoms): 35 to 48 s each on 16 vCPUs (AMD EPYC, Intel Xeon).", "RPBE single point on a slab in our DFT code, with a search for lower electronic states, 2 runs (76 to 81 atoms): 22 to 74 s each on 16 vCPUs (AMD EPYC, Intel Xeon).", "rev-vdW-DF2 force constants of an adsorbate by finite differences in our DFT code (81 atoms): 496 s on 16 vCPUs (Intel Xeon)."]}